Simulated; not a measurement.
{"formula": "MgTi4Ru5", "space_group": "P4/mmm", "property": "Bader charges", "method": {"name": "r²SCAN, with Bader's analysis of the density", "program": "our DFT code", "known_error": "In our tests on over 100 crystals, our DFT code's and VASP's mean charges of an element differed by 0.01 e in the median, and by about 0.3 e at most, in perchlorates, where our DFT code's match a calculation with all the electrons."}, "notes": ["Sites are numbered by element in the order of the structure's list, and are given only where an element's atoms differ by 0.05 e or more.", "A Bader charge is not an oxidation state: in a salt it's usually smaller, and in an alloy it also counts how the atoms share the space.", "Our own script averages the atoms' charges, and gives any maximum of the density on a bond between two like atoms of a non-metal or metalloid to those atoms.", "Electrons between the atoms, as in an electride, count as an atom's unless the density has a maximum there."], "structure": {"cell": {"a": 3.069, "c": 15.442}, "sites": [["Mg", "1a", 0, 0, 0], ["Ti", "2g", 0, 0, 0.1983], ["Ti", "2g", 0, 0, 0.3995], ["Ru", "1d", 0.5, 0.5, 0.5], ["Ru", "2h", 0.5, 0.5, 0.1102], ["Ru", "2h", 0.5, 0.5, 0.3042]], "relaxed_in": "r²SCAN", "starting_structure": "a calculated one from the Alexandria database"}, "values": {"mean_charges_e": {"Mg": 1.57, "Ti": 1.44, "Ru": -1.46}, "charges_of_unlike_sites_e": {"Ru1": -1.39, "Ru2": -1.61, "Ru3": -1.36}, "mean_basin_volumes_Å3": {"Mg": 5.3, "Ti": 9.1, "Ru": 20.8}}, "ground_state": {"method": "r²SCAN", "program": "our DFT code", "energy_above_hull_meV_per_atom": 12, "magnetic_order": "none"}, "run_times": {"this_property": ["Our DFT code, r²SCAN single point with Bader charges (10 atoms, 576 k-points): 26 s on 4 vCPUs (AMD EPYC)."]}}